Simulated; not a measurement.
{"formula": "Sr2ScTaO6", "space_group": "C2/m", "property": "electronic permittivity and Born charges", "method": {"name": "HSE06 perturbation theory, with the ions held, on the structure from r²SCAN", "program": "dft", "known_error": "In our tests of HSE06 on 19 crystals without moments, the electronic permittivity was typically 2% from the measured one, and at worst 35% too low."}, "notes": ["The indices and the reflectance, at normal incidence, hold well below the gap and above the vibrations, and the polarisability is by Clausius and Mossotti's relation. A single permittivity is a mean over directions, and the single index and the reflectance follow from the mean electronic permittivity. The principal indices are listed lowest first, and the birefringence is their spread.", "Tensors have x along a and y in the plane of a and b, and a Born tensor is that of the atom at its site's listed position, with a row for each direction of the field. An element's sites are numbered in the structure's order.", "The structure's stability wasn't tested in HSE06.", "The values leave out spin–orbit coupling.", "The remaining notes are on the crystal's structure and ground state.", "In a wide-gap oxide of Ti, V, Nb, Ta, Mo or W, the gap in r²SCAN is typically 0 to 15% below the measured edge of absorption, by our tests."], "values": {"electronic_permittivity": 4.04, "refractive_index": 2.01, "principal_refractive_indices": [2.005, 2.006, 2.017], "birefringence": 0.012, "reflectance_below_the_gap": 0.112, "electronic_polarisability_Å3_per_formula_unit": 15.7, "electronic_permittivity_tensor": [[4.04, 0, -0.02], [0, 4.02, 0], [-0.02, 0, 4.05]], "born_charges_e": [{"site": "Sr", "mean": 2.51, "tensor": [[2.5, 0, -0.03], [0, 2.5, 0], [-0.11, 0, 2.53]]}, {"site": "Sc", "mean": 4.57, "tensor": [[4.54, 0, -0.35], [0, 4.52, 0], [0.33, 0, 4.66]]}, {"site": "Ta", "mean": 6.66, "tensor": [[6.77, 0, 0.21], [0, 6.58, 0], [-0.26, 0, 6.63]]}, {"site": "O1", "mean": -2.71, "tensor": [[-3.36, 0, -1.23], [0, -1.77, 0], [-1.22, 0, -3.0]]}, {"site": "O2", "mean": -2.71, "tensor": [[-2.4, 0.82, 0.66], [0.86, -3.14, -0.98], [0.65, -0.97, -2.59]]}]}, "structure": {"cell": {"a": 9.852, "b": 5.699, "c": 5.729, "beta": 125.45}, "sites": [["Sr", "4i", 0.2498, 0, 0.744], ["Sc", "2a", 0, 0, 0], ["Ta", "2d", 0, 0.5, 0.5], ["O", "4i", 0.257, 0, 0.1916], ["O", "8j", 0.035, 0.2557, 0.2923]], "relaxed_in": "r²SCAN", "starting_structure": "a calculated one from the Alexandria database"}, "ground_state": {"method": "r²SCAN", "program": "dft", "energy_above_hull_meV_per_atom": 0, "magnetic_order": "none"}, "run_times": {"this_property": ["HSE06 single point (10 atoms, 24 k-points): 7 s on 16 vCPUs (AMD EPYC).", "HSE06 DFPT permittivity and Born charges with their ground state (10 atoms, 24 k-points, further k-points of its own for the field's response): 44 s on 16 vCPUs (AMD EPYC).", "Together these used 14 vCPU-minutes."]}}